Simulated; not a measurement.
{"formula": "Ba2Zr6BCl17", "space_group": "I4/m", "property": "electronic permittivity and Born charges", "method": {"name": "HSE06 perturbation theory, with the ions held, on the structure from r²SCAN+rVV10", "program": "dft", "known_error": "In our tests of HSE06 on 19 crystals without moments, the electronic permittivity was typically 2% from the measured one, and at worst 35% too low."}, "notes": ["The indices and the reflectance, at normal incidence, hold well below the gap and above the vibrations, and the polarisability is by Clausius and Mossotti's relation. A single permittivity is a mean over directions, and the single index and the reflectance follow from the mean electronic permittivity. The principal indices are listed lowest first, and the birefringence is their spread.", "Tensors have x along a and y in the plane of a and b, and a Born tensor is that of the atom at its site's listed position, with a row for each direction of the field. An element's sites are numbered in the structure's order.", "The structure's stability wasn't tested in HSE06.", "The remaining notes are on the crystal's structure and ground state.", "The gap of a halide in r²SCAN+rVV10 is typically 25 to 35% too narrow, by our tests."], "caution": "Some of these results are doubtful; see the notes after them.", "structure": {"cell": {"a": 11.404, "c": 9.893}, "sites": [["Ba", "4d", 0, 0.5, 0.25], ["Zr", "4e", 0, 0, 0.2342], ["Zr", "8h", 0.0741, 0.187, 0], ["B", "2a", 0, 0, 0], ["Cl", "2b", 0, 0, 0.5], ["Cl", "8h", 0.1249, 0.7106, 0], ["Cl", "8h", 0.1444, 0.4093, 0], ["Cl", "16i", 0.0827, 0.2088, 0.2557]], "relaxed_in": "r²SCAN+rVV10", "starting_structure": "a measured one from the Crystallography Open Database"}, "values": {"electronic_permittivity": 4.18, "refractive_index": 2.04, "principal_refractive_indices": [2.026, 2.026, 2.078], "birefringence": 0.052, "reflectance_below_the_gap": 0.118, "electronic_polarisability_Å3_per_formula_unit": 79.0, "electronic_permittivity_tensor": [[4.11, 0, 0], [0, 4.11, 0], [0, 0, 4.32]], "born_charges_e": [{"site": "Ba", "mean": 3.07, "tensor": [[3.08, 0.32, 0], [-0.32, 3.08, 0], [0, 0, 3.04]]}, {"site": "Zr1", "mean": 2.23, "tensor": [[1.42, -0.07, 0], [0.07, 1.42, 0], [0, 0, 3.84]]}, {"site": "Zr2", "mean": 1.66, "tensor": [[1.38, 0.29, 0], [0.47, 2.56, 0], [0, 0, 1.05]]}, {"site": "B", "mean": 0.68, "tensor": [[0.68, -0.01, 0], [0.01, 0.68, 0], [0, 0, 0.69]]}, {"site": "Cl1", "mean": -1.76, "tensor": [[-0.33, 0.02, 0], [-0.02, -0.33, 0], [0, 0, -4.61]]}, {"site": "Cl2", "mean": -0.92, "tensor": [[-0.73, 0.27, 0], [0.11, -1.57, 0], [0, 0, -0.47]]}, {"site": "Cl3", "mean": -1.32, "tensor": [[-0.7, -0.26, 0], [-0.09, -2.12, 0], [0, 0, -1.13]]}, {"site": "Cl4", "mean": -0.9, "tensor": [[-0.41, -0.22, -0.14], [-0.18, -1.34, -0.43], [-0.11, -0.45, -0.96]]}]}, "ground_state": {"method": "r²SCAN+rVV10", "program": "dft", "energy_above_hull_meV_per_atom": 0, "magnetic_order": "none"}, "notes_on_the_results": {"notes": ["Where the gap without exact exchange is narrow or closed, as it is here, HSE06's electronic permittivity can be far off."]}, "run_times": {"this_property": ["HSE06 single point (26 atoms, 3×3×3 k-mesh): 78 s on 16 vCPUs (Intel Xeon).", "HSE06 DFPT permittivity and Born charges with their ground state (26 atoms, 3×3×3 k-mesh, further k-points of its own for the field's response): 4.3 min on 32 vCPUs (Intel Xeon).", "Together these used 2.6 vCPU-hours."]}}